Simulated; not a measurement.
{"formula": "Sr3GeO", "space_group": "Pnma", "property": "phonon spectrum", "method": {"name": "harmonic phonons by finite displacements in r²SCAN+rVV10", "program": "The DFT code for the forces and phonopy 4.13 for the interpolation, with our own scripts for the force constants and sums", "known_error": "In our tests of r²SCAN on insulators without moments, the highest optical frequency at Γ, without any longitudinal shift, was typically 1.3% from the measured one (91 crystals) and the entropy at 298 K 1.2% (62), with nine in ten within about 6 and 4%, but one soft polar mode was 30% too low."}, "notes": ["The force constants are from frozen waves at 8 distinct wavevectors, on a superlattice that is at least 14 Å across.", "The LO–TO splitting is from Born charges and ε∞ found by perturbation theory with r²SCAN.", "The sums over the modes are given whether or not the crystal survives to each temperature, and leave out anharmonicity and thermal expansion.", "An instability between the calculated wavevectors could be missed, as could a weak one to a uniform strain.", "The Debye temperature is that of a Debye spectrum with the same mean frequency, and can lie far from the usual one, which rests on the sound waves.", "The dispersion's lines are in the reciprocal axes of the conventional cell, and run from Γ up to the wave that doubles the primitive cell. A point with * is interpolated, which is least sure for the lowest branches, and can make a real mode imaginary. At ζ = 0 the longitudinal modes have their shift for that direction.", "Wavevectors q are in the reciprocal axes of the conventional cell."], "caution": "The crystal's structure or ground state is in some doubt; see the notes after the results.", "values": {"has_imaginary_modes": false, "highest_frequency_cm-1": 371, "optical_frequencies_at_gamma_cm-1": [34, 36, 38, 53, 54, 65, 76, 78, 83, 84, 86, 90, 90, 90, 94, 100, 106, 110, 110, 112, 113, 114, 115, 116, 116, 117, 118, 123, 128, 130, 132, 137, 146, 146, 147, 153, 153, 160, 161, 165, 167, 172, 175, 205, 226, 268, 272, 272, 273, 276, 278, 335, 339, 343, 344, 346, 371], "frequencies_at_zone_boundary_cm-1": {"q = (0, 1/2, 0)": [35, 35, 41, 41, 47, 47, 54, 54, 63, 63, 74, 74, 82, 82, 82, 82, 87, 87, 102, 102, 110, 110, 115, 115, 118, 118, 122, 122, 127, 127, 129, 129, 134, 134, 142, 142, 147, 147, 153, 153, 160, 160, 167, 167, 171, 171, 214, 214, 274, 274, 274, 274, 313, 313, 335, 335, 339, 339, 355, 355], "q = (1/2, 0, 1/2)": [39, 39, 50, 50, 60, 60, 77, 77, 80, 80, 80, 80, 89, 89, 90, 90, 96, 96, 98, 98, 110, 110, 114, 114, 116, 116, 123, 123, 125, 125, 126, 126, 137, 137, 138, 138, 144, 144, 157, 157, 159, 159, 161, 161, 176, 176, 204, 204, 271, 271, 276, 276, 278, 278, 335, 335, 337, 337, 371, 371], "q = (0, 1/2, 1/2)": [42, 42, 49, 49, 54, 54, 60, 60, 62, 62, 63, 63, 96, 96, 96, 96, 99, 99, 103, 103, 107, 107, 108, 108, 118, 118, 120, 120, 126, 126, 134, 134, 140, 140, 141, 141, 145, 145, 151, 151, 152, 152, 154, 154, 195, 195, 195, 195, 306, 306, 307, 307, 310, 310, 311, 311, 324, 324, 327, 327], "q = (0, 0, 1/2)": [45, 45, 55, 55, 57, 57, 57, 57, 62, 62, 76, 76, 79, 79, 84, 84, 96, 96, 104, 104, 107, 107, 112, 112, 116, 116, 125, 125, 126, 126, 133, 133, 138, 138, 138, 138, 145, 145, 153, 153, 158, 158, 159, 159, 185, 185, 202, 202, 272, 272, 306, 306, 312, 312, 313, 313, 332, 332, 344, 344], "q = (1/2, 1/2, 0)": [47, 47, 47, 47, 55, 55, 55, 55, 70, 70, 70, 70, 99, 99, 99, 99, 102, 102, 102, 102, 110, 110, 110, 110, 120, 120, 120, 120, 132, 132, 132, 132, 140, 140, 140, 140, 145, 145, 145, 145, 152, 152, 152, 152, 193, 193, 193, 193, 307, 307, 307, 307, 311, 311, 311, 311, 326, 326, 326, 326], "q = (1/2, 0, 0)": [48, 48, 54, 54, 57, 57, 62, 62, 64, 64, 77, 77, 82, 82, 84, 84, 103, 103, 104, 104, 109, 109, 116, 116, 120, 120, 123, 123, 125, 125, 135, 135, 140, 140, 140, 140, 145, 145, 151, 151, 153, 153, 156, 156, 182, 182, 202, 202, 273, 273, 309, 309, 311, 311, 314, 314, 332, 332, 344, 344], "q = (1/2, 1/2, 1/2)": [54, 54, 54, 54, 63, 63, 63, 63, 77, 77, 77, 77, 88, 88, 88, 88, 96, 96, 96, 96, 112, 112, 112, 112, 118, 118, 118, 118, 134, 134, 134, 134, 140, 140, 140, 140, 148, 148, 148, 148, 155, 155, 155, 155, 191, 191, 191, 191, 275, 275, 275, 275, 309, 309, 309, 309, 350, 350, 350, 350]}, "dispersion_cm-1": {"(ζ, 0, 0)": {"ζ = 0": [0, 0, 0, 34, 36, 38, 53, 54, 65, 76, 78, 83, 84, 86, 90, 90, 94, 100, 102, 106, 109, 110, 113, 114, 115, 116, 116, 117, 118, 123, 128, 130, 132, 132, 137, 146, 146, 149, 153, 153, 160, 161, 166, 167, 172, 175, 205, 226, 268, 272, 273, 276, 278, 312, 335, 342, 343, 343, 346, 371], "ζ = 1/4*": [31, 33, 39, 44, 47, 49, 56, 60, 75, 75, 76, 80, 82, 84, 86, 86, 89, 91, 101, 106, 112, 113, 114, 115, 118, 119, 119, 122, 123, 127, 128, 131, 136, 137, 139, 144, 146, 147, 150, 152, 154, 156, 164, 167, 170, 183, 198, 219, 271, 273, 284, 287, 289, 318, 334, 335, 335, 337, 341, 359], "ζ = 1/2": [48, 48, 54, 54, 57, 57, 62, 62, 64, 64, 77, 77, 82, 82, 84, 84, 103, 103, 104, 104, 109, 109, 116, 116, 120, 120, 123, 123, 125, 125, 135, 135, 140, 140, 140, 140, 145, 145, 151, 151, 153, 153, 156, 156, 182, 182, 202, 202, 273, 273, 309, 309, 311, 311, 314, 314, 332, 332, 344, 344]}, "(0, ζ, 0)": {"ζ = 0": [0, 0, 0, 34, 36, 38, 53, 54, 66, 76, 78, 83, 84, 86, 90, 90, 90, 94, 100, 106, 110, 112, 113, 114, 115, 116, 116, 117, 118, 123, 128, 130, 132, 137, 138, 146, 146, 147, 153, 153, 160, 161, 165, 169, 172, 175, 205, 226, 272, 272, 273, 276, 276, 310, 335, 339, 343, 343, 350, 371], "ζ = 1/4*": [23, 23, 35, 39, 40, 40, 52, 55, 62, 73, 75, 79, 80, 84, 84, 85, 92, 96, 104, 105, 109, 110, 112, 114, 116, 117, 118, 120, 123, 124, 126, 131, 135, 136, 141, 143, 148, 148, 150, 155, 159, 162, 164, 170, 171, 173, 207, 222, 273, 273, 275, 275, 286, 320, 334, 337, 339, 342, 351, 366], "ζ = 1/2": [35, 35, 41, 41, 47, 47, 54, 54, 63, 63, 74, 74, 82, 82, 82, 82, 87, 87, 102, 102, 110, 110, 115, 115, 118, 118, 122, 122, 127, 127, 129, 129, 134, 134, 142, 142, 147, 147, 153, 153, 160, 160, 167, 167, 171, 171, 214, 214, 274, 274, 274, 274, 313, 313, 335, 335, 339, 339, 355, 355]}, "(0, 0, ζ)": {"ζ = 0": [0, 0, 0, 34, 36, 38, 53, 54, 65, 76, 78, 84, 86, 86, 90, 90, 92, 94, 100, 106, 109, 110, 112, 113, 114, 115, 116, 116, 118, 123, 124, 128, 130, 137, 146, 146, 147, 147, 153, 153, 160, 161, 165, 167, 175, 175, 205, 226, 268, 272, 272, 276, 278, 310, 337, 339, 343, 345, 346, 371], "ζ = 1/4*": [30, 32, 40, 42, 47, 49, 54, 65, 68, 71, 72, 75, 78, 83, 86, 89, 91, 91, 101, 101, 107, 110, 111, 113, 114, 116, 120, 120, 127, 128, 129, 136, 139, 139, 140, 141, 146, 147, 149, 154, 157, 157, 162, 165, 176, 184, 199, 219, 271, 273, 283, 288, 288, 316, 329, 334, 336, 339, 343, 359], "ζ = 1/2": [45, 45, 55, 55, 57, 57, 57, 57, 62, 62, 76, 76, 79, 79, 84, 84, 96, 96, 104, 104, 107, 107, 112, 112, 116, 116, 125, 125, 126, 126, 133, 133, 138, 138, 138, 138, 145, 145, 153, 153, 158, 158, 159, 159, 185, 185, 202, 202, 272, 272, 306, 306, 312, 312, 313, 313, 332, 332, 344, 344]}}, "density_of_states": {"bin_width_cm-1": 20, "percent_of_modes": [0, 1, 9, 10, 10, 13, 14, 14, 3, 3, 2, 0, 0, 3, 4, 3, 5, 3, 0]}, "mean_frequency_cm-1": 153, "mean_frequency_by_element_cm-1": {"Sr": 116, "Ge": 112, "O": 306}, "debye_temperature_of_the_mean_frequency_K": 294, "widest_gap_cm-1": 42, "branch_groups": [{"branches": 48, "range_cm-1": [0, 226], "kinetic_energy_percent": {"Sr": 74, "Ge": 25}}, {"branches": 12, "range_cm-1": [268, 371], "kinetic_energy_percent": {"O": 96}}], "zero_point_energy_meV_per_atom": 28.5, "vibrational_free_energy_meV_per_atom": {"50 K": 28, "100 K": 23, "200 K": 0, "298 K": -34, "600 K": -180, "1000 K": -433}, "vibrational_entropy_J_per_K_mol_atoms": {"50 K": 5.2, "100 K": 14.4, "200 K": 28.2, "298 K": 37.3, "600 K": 54.2, "1000 K": 66.8}, "isochoric_heat_capacity_J_per_K_mol_atoms": {"50 K": 9.4, "100 K": 17.0, "200 K": 22.1, "298 K": 23.5, "600 K": 24.6, "1000 K": 24.8}, "isochoric_specific_heat_at_298_K_J_per_g_K": 0.335, "mean_on_site_force_constant_N_per_m": {"Sr": 82, "Ge": 58, "O": 91}, "rms_displacement_along_one_axis_at_298_K_Å": {"Sr": 0.11, "Ge": 0.108, "O": 0.091}, "rms_displacement_along_one_axis_at_0_K_Å": {"Sr": 0.045, "Ge": 0.048, "O": 0.061}, "rms_displacement_by_axis_at_298_K_Å": {"Sr": {"a": 0.113, "b": 0.109, "c": 0.109}, "Ge": {"a": 0.111, "b": 0.106, "c": 0.106}, "O": {"a": 0.091, "b": 0.091, "c": 0.091}}}, "structure": {"cell": {"a": 7.109, "b": 10.06, "c": 7.109}, "sites": [["Sr", "4c", 0.0073, 0.25, 0.0575], ["Sr", "8d", 0.2234, 0.0298, 0.7231], ["Ge", "4c", 0.4804, 0.25, -0.0045], ["O", "4a", 0, 0, 0]], "relaxed_in": "r²SCAN+rVV10", "starting_structure": "a measured one from the Crystallography Open Database"}, "ground_state": {"method": "r²SCAN+rVV10", "program": "dft", "energy_above_hull_meV_per_atom": 0, "magnetic_order": "none"}, "notes_on_the_results": {"notes": ["The optical frequencies at Γ are without the shift of the longitudinal modes, which takes none above the highest.", "The zone's boundary is listed only where a wave doubles the cell. The softest mode there has 86% of its kinetic energy on Sr and 14% on Ge. Sr moves furthest.", "The remaining notes are on the crystal's structure and ground state.", "At its size, the gap in r²SCAN+rVV10 is typically 20 to 40% too narrow, by our tests, and can be under half the real one."]}, "run_times": {"this_property": ["r²SCAN+rVV10 single point, 81 runs: from 16 s (20 atoms, 128 k-points) to 2.1 min (40 atoms, 64 k-points) on 16 vCPUs, summing to 1.9 h.", "r²SCAN DFPT permittivity and Born charges with their ground state (20 atoms, 72 k-points, 576-point k-mesh for the density and further k-points of its own for the field's response): 2.1 min on 32 vCPUs (AMD EPYC).", "phonopy, phonon spectrum and thermal properties from given force constants (20 atoms): 5 s on 4 vCPUs (Intel Xeon).", "phonopy, phonon density of states from given force constants (20 atoms): 2 s on 4 vCPUs (Intel Xeon).", "phonopy, phonon dispersion from given force constants (20 atoms): 2 s on 4 vCPUs (Intel Xeon).", "Together these used 31 vCPU-hours."]}}